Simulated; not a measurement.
{"formula": "TlHgNbBr6", "space_group": "P-31c", "property": "electric field gradients and quadrupole couplings", "method": {"name": "r²SCAN+rVV10", "program": "dft", "known_error": "These runs use's own PAW data, which differ from the ground state's."}, "notes": ["The gradients are for atoms at rest. Vzz is the tensor's principal value of largest size. A coupling is the size of eQVzz/h, for the isotope's tabulated quadrupole moment Q (Stone, IAEA, INDC(NDS)-0833, 2021).", "Spin–orbit coupling is left out, which can move the gradients at and beside Tl and Hg. In our tests it moved some heavy elements' by next to nothing, and Bi's in Bi₂Se₃ by over half.", "We haven't compared a gradient at Tl and Hg with measurement, so the known error doesn't cover it."], "caution": "The crystal's structure or ground state is in some doubt; see the notes after the results.", "structure": {"cell": {"a": 7.848, "c": 11.801}, "sites": [["Tl", "2c", "1/3", "2/3", 0.25], ["Hg", "2b", 0, 0, 0], ["Nb", "2d", "2/3", "1/3", 0.25], ["Br", "12i", 0.0663, 0.407, 0.6251]], "relaxed_in": "r²SCAN+rVV10", "starting_structure": "a calculated one from the Alexandria database"}, "values": {"sites": {"Tl": {"Vzz_1e21_V_per_m2": 6.16, "asymmetry": 0.0}, "Hg": {"Vzz_1e21_V_per_m2": 2.68, "asymmetry": 0.0, "Vzz_axis": "along c", "isotope": "201Hg", "quadrupole_coupling_size_MHz": 25.1, "highest_NQR_line_MHz": 12.5}, "Nb": {"Vzz_1e21_V_per_m2": 1.57, "asymmetry": 0.0, "isotope": "93Nb", "quadrupole_coupling_size_MHz": 12.2, "highest_NQR_line_MHz": 2.03}, "Br": {"Vzz_1e21_V_per_m2": 15.6, "asymmetry": 0.46, "isotope": "79Br", "quadrupole_coupling_size_MHz": 116, "highest_NQR_line_MHz": 60.1}}}, "ground_state": {"method": "r²SCAN+rVV10", "program": "dft", "energy_above_hull_meV_per_atom": 113, "magnetic_order": "none"}, "notes_on_the_results": {"notes": ["The remaining notes are on the crystal's structure and ground state.", "In r²SCAN+rVV10, a gap as narrow as this crystal's is often half the real one, or less."]}, "run_times": {"this_property": ["r²SCAN+rVV10 single point with electric field gradients (18 atoms, 81 k-points): 23 s on 4 vCPUs (Intel Xeon)."]}}